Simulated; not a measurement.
{"formula": "BN", "space_group": "P-6m2", "property": "Seebeck coefficient against doping and temperature", "of": {"carriers": "holes"}, "method": {"name": "Boltzmann equation at a constant relaxation time, on HSE06's bands with spin–orbit coupling, as our own script fitted them to its levels and r²SCAN's", "program": "The DFT code and BoltzTraP2 26.3.1", "known_error": "In our only tests with gaps over 1 eV in r²SCAN, on three oxides and TiCoSb, whose gaps reach 2.2 eV, it fell short of all 14 measured coefficients, typically by a third."}, "notes": ["BoltzTraP2 interpolated the bands from 436 k-points that symmetry leaves distinct, and misses further points near the edges by about 1 meV.", "Each mass is that of one parabolic band with as many holes and the same conductivity or Seebeck coefficient.", "The values without an axis are for grains of all orientations side by side.", "While one sign of carrier conducts, the coefficient depends on how the relaxation time changes with energy, and not on its length. The second set of values has scattering in proportion to the density of states, which in doped crystals missed measurements by more, nearly always falling short, and sometimes had the wrong sign.", "Doping only moves the Fermi level in the static crystal's bands, which is crude at 10²¹ per cm³. Phonon drag and polarons are left out, and whether the crystal can be so doped or so heated isn't calculated.", "The remaining notes are on the crystal's structure and ground state.", "The gap in r²SCAN+rVV10 is typically 20 to 30% too narrow, by our tests."], "caution": "Some of these results are doubtful; see the notes after them.", "structure": {"cell": {"a": 2.5, "c": 6.508}, "sites": [["B", "1a", 0, 0, 0], ["B", "1d", "1/3", "2/3", 0.5], ["N", "1b", 0, 0, 0.5], ["N", "1e", "2/3", "1/3", 0]], "relaxed_in": "r²SCAN+rVV10", "starting_structure": "a calculated one from the Alexandria database"}, "values": {"net_doping_per_cm3": [1e+18, 1e+19, 1e+20, 1e+21], "seebeck_coefficient_microvolt_per_K": {"300 K": [719, 521, 322, 121], "600 K": [776, 578, 379, 180], "900 K": [812, 614, 415, 217]}, "seebeck_coefficient_with_scattering_by_density_of_states_microvolt_per_K": {"300 K": [732, 534, 335, 125], "600 K": [774, 575, 376, 171], "900 K": [800, 602, 403, 202]}, "seebeck_coefficient_by_axis_microvolt_per_K": {"a": {"300 K": [719, 520, 321, 120], "600 K": [775, 577, 378, 179], "900 K": [811, 613, 414, 216]}, "c": {"300 K": [730, 532, 333, 132], "600 K": [789, 591, 392, 192], "900 K": [826, 628, 429, 230]}}, "conductivity_over_relaxation_time_1e18_per_ohm_m_s": {"300 K": [0.016, 0.16, 1.6, 17], "600 K": [0.017, 0.17, 1.7, 18], "900 K": [0.019, 0.19, 1.9, 19]}, "conductivity_over_relaxation_time_by_axis_1e18_per_ohm_m_s": {"a": {"300 K": [0.022, 0.22, 2.2, 24], "600 K": [0.024, 0.24, 2.4, 26], "900 K": [0.026, 0.26, 2.6, 27]}, "c": {"300 K": [0.0026, 0.026, 0.26, 3.0], "600 K": [0.0032, 0.032, 0.32, 3.5], "900 K": [0.0036, 0.036, 0.37, 3.9]}}, "fermi_level_below_the_valence_band_top_eV": {"300 K": [-0.16, -0.1, -0.04, 0.05], "600 K": [-0.36, -0.24, -0.12, 0.03], "900 K": [-0.56, -0.39, -0.2, 0.0]}, "conductivity_mass_in_electron_masses": {"300 K": [1.8, 1.8, 1.8, 1.7], "600 K": [1.6, 1.6, 1.6, 1.5], "900 K": [1.5, 1.5, 1.5, 1.4]}, "seebeck_mass_in_electron_masses": {"300 K": [5.7, 5.7, 5.6, 4.6], "600 K": [4.5, 4.5, 4.4, 4.0], "900 K": [3.9, 3.9, 3.9, 3.7]}, "highest_power_factor_over_relaxation_time_1e10_W_per_m_K2_s": {"300 K": 27, "600 K": 59, "900 K": 91}, "doping_at_that_power_factor_per_cm3": {"300 K": 6e+20, "600 K": 1e+21, "900 K": 1e+21}, "seebeck_coefficient_at_that_power_factor_microvolt_per_K": {"300 K": 168, "600 K": 180, "900 K": 217}, "gap_of_these_bands_eV": 5.67}, "ground_state": {"method": "r²SCAN+rVV10", "program": "dft", "energy_above_hull_meV_per_atom": 0, "magnetic_order": "none"}, "notes_on_the_results": {"notes": ["The bands are r²SCAN's, corrected by a fit to HSE06's own levels at 68 k-points. Near the edges the fit misses a point that is left out of it by about 3 meV, on average.", "The bands have a gap of 5.67 eV, against a gap of 4.90 eV in r²SCAN with spin–orbit coupling.", "Within 0.3 eV of their top, the valence bands have maxima at a point near k = (0.31, 0.31, 0) (6 valleys) and at H (2 valleys, 0.11 eV lower). Here k is in the reciprocal axes of the conventional cell. Valleys with a barrier of under 15 meV between them count as one.", "The highest power factor is sought among the dopings of 10¹⁷ to 10²¹ per cm³ that give the coefficient the carriers' own sign, and leave the Fermi level within 0.5 eV of the gap. At 600 and 900 K it is still rising at one of those limits."]}, "run_times": {"this_property": ["r²SCAN single point, 2 runs (4 atoms): 4 s (324 k-points) and 5 s (1,350 k-points) on 4 vCPUs (AMD EPYC).", "r²SCAN single point with band energies, 2 runs (4 atoms, 324 k-points): 4 s (bands at 35 k-points) and 6 s (bands at 140 k-points) on 4 vCPUs (AMD EPYC).", "r²SCAN+SOC single point with band energies, 4 runs (4 atoms, 324 k-points): from 7 s (bands at 184 k-points) to 15 s (bands at 20 k-points) on 4 vCPUs (Intel Xeon), summing to 44 s.", "Gaussian-process model of a hybrid's correction to the bands, 3 runs: 2 to 3 s each on 4 vCPUs (Intel Xeon), summing to 7 s.", "HSE06+SOC single point with band energies, 2 runs (4 atoms, 192 k-points, light settings): 18 s (bands at 28 k-points) and 19 s (bands at 20 k-points) on 16 vCPUs.", "BoltzTraP2, band interpolation and Boltzmann transport (4 atoms, 8 bands, 436 irreducible k-points): 20 s on 4 vCPUs (Intel Xeon).", "BoltzTraP2, band interpolation and search for valleys (4 atoms, 8 bands, 436 irreducible k-points): 15 s on 4 vCPUs (Intel Xeon).", "Together these used 17 vCPU-minutes."]}}